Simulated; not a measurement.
{"series": "The ions of GaMeₙ(NMe3), in the gas", "what_changes": "the number of Me ligands, n", "about": "These values are gathered from the members' own records, and the series may have further members that aren't given here. A pair of members is compared in the methods that have both. The methods disagree on it if two put it in opposite orders, each by more than any stated margin, and it's otherwise too close to tell if one is within that margin. Signs are counted likewise. A percentage is null where the mean size is within the margin. Agreement between methods doesn't show that they're right.", "quantities": [{"quantity": "the vertical ionisation energy, in eV", "methods_and_checks": ["Single points in PySCF, in a triple-zeta basis with diffuse functions (quadruple zeta for CCSD(T)), on ωB97X-D3(BJ) structures, with a shared spin–orbit shift and, unless the value is vertical, zero-point energy. A member may never have been made. The check that follows covers only the members that are marked as within it. On 58 measured vertical ionisation energies of main-group molecules (all closed-shell, and mostly halides, hydrides and organics), ωB97M-V is off by a mean of 0.14 eV (1.3%), which passes the limit of 3% that was set beforehand, as do its trends."], "members": [{"member": "Ga(NMe3)", "ωB97M-V": 4.72, "PBE0-D3(BJ)": 4.8, "r²SCAN-D4": 4.92, "B2GP-PLYP-D3(BJ)": 4.71, "CCSD(T)": 4.77}, {"member": "GaMe(NMe3)", "ωB97M-V": 6.89, "PBE0-D3(BJ)": 6.73, "r²SCAN-D4": 6.72, "B2GP-PLYP-D3(BJ)": 6.8, "CCSD(T)": 6.94}, {"member": "GaMe2(NMe3)", "ωB97M-V": 5.78, "PBE0-D3(BJ)": 5.79, "r²SCAN-D4": 5.88, "B2GP-PLYP-D3(BJ)": 5.74, "CCSD(T)": 5.81}, {"member": "GaMe3(NMe3)", "ωB97M-V": 8.73, "PBE0-D3(BJ)": 8.46, "r²SCAN-D4": 8.32, "B2GP-PLYP-D3(BJ)": 8.65}], "agreement": {"margin": 0.05, "all methods": {"on_each_member's_sign": {"agree": 4, "disagree": 0}, "on_each_pair's_order": {"agree": 6, "disagree": 0}}, "PBE0-D3(BJ) against ωB97M-V": {"on_each_member's_sign": {"agree": 4, "disagree": 0}, "on_each_pair's_order": {"agree": 6, "disagree": 0}, "mean_difference": -0.085, "mean_absolute_difference_as_percent_of_the_mean_size": 2.0, "mean_absolute_difference_in_changes_between_members_as_percent_of_their_mean_size": 9.3}, "r²SCAN-D4 against ωB97M-V": {"on_each_member's_sign": {"agree": 4, "disagree": 0}, "on_each_pair's_order": {"agree": 6, "disagree": 0}, "mean_difference": -0.07, "mean_absolute_difference_as_percent_of_the_mean_size": 3.4, "mean_absolute_difference_in_changes_between_members_as_percent_of_their_mean_size": 16.0}, "B2GP-PLYP-D3(BJ) against ωB97M-V": {"on_each_member's_sign": {"agree": 4, "disagree": 0}, "on_each_pair's_order": {"agree": 6, "disagree": 0}, "mean_difference": -0.055, "mean_absolute_difference_as_percent_of_the_mean_size": 0.8, "mean_absolute_difference_in_changes_between_members_as_percent_of_their_mean_size": 2.1}, "CCSD(T) against ωB97M-V": {"on_each_member's_sign": {"agree": 3, "disagree": 0}, "on_each_pair's_order": {"agree": 3, "disagree": 0}, "mean_difference": 0.0433, "mean_absolute_difference_as_percent_of_the_mean_size": 0.7, "mean_absolute_difference_in_changes_between_members_as_percent_of_their_mean_size": 0.9}}}, {"quantity": "the adiabatic ionisation energy, in eV", "methods_and_checks": ["Single points in PySCF, in a triple-zeta basis with diffuse functions (quadruple zeta for CCSD(T)), on ωB97X-D3(BJ) structures, with a shared spin–orbit shift and, unless the value is vertical, zero-point energy. A member may never have been made. Each ion has the lowest form that any start reached. Other isomers weren't searched for, and may lie lower. The check that follows covers only the members that are marked as within it. On 34 measured adiabatic ionisation energies of main-group molecules (mostly small hydrides, halides and alkyls, and none of Ga, In, Sn or Zn), ωB97M-V is off by a mean of 0.16 eV (1.6%), which passes the limit of 3% that was set beforehand, as do its trends."], "members": [{"member": "Ga(NMe3)", "ωB97M-V": 4.66, "PBE0-D3(BJ)": 4.76, "r²SCAN-D4": 4.85, "B2GP-PLYP-D3(BJ)": 4.64, "CCSD(T)": 4.7}, {"member": "GaMe(NMe3)", "ωB97M-V": 6.4, "PBE0-D3(BJ)": 6.27, "r²SCAN-D4": 6.22, "B2GP-PLYP-D3(BJ)": 6.28, "CCSD(T)": 6.4}, {"member": "GaMe2(NMe3)", "ωB97M-V": 4.68, "PBE0-D3(BJ)": 4.71, "r²SCAN-D4": 4.8, "B2GP-PLYP-D3(BJ)": 4.65, "CCSD(T)": 4.72}, {"member": "GaMe3(NMe3)", "ωB97M-V": 7.67, "PBE0-D3(BJ)": 7.52, "r²SCAN-D4": 7.43, "B2GP-PLYP-D3(BJ)": 7.58}], "agreement": {"margin": 0.05, "all methods": {"on_each_member's_sign": {"agree": 4, "disagree": 0}, "on_each_pair's_order": {"agree": 5, "disagree": 0, "too_close_to_tell": 1}}, "PBE0-D3(BJ) against ωB97M-V": {"on_each_member's_sign": {"agree": 4, "disagree": 0}, "on_each_pair's_order": {"agree": 5, "disagree": 0, "too_close_to_tell": 1}, "mean_difference": -0.0375, "mean_absolute_difference_as_percent_of_the_mean_size": 1.8, "mean_absolute_difference_in_changes_between_members_as_percent_of_their_mean_size": 8.5}, "r²SCAN-D4 against ωB97M-V": {"on_each_member's_sign": {"agree": 4, "disagree": 0}, "on_each_pair's_order": {"agree": 5, "disagree": 0, "too_close_to_tell": 1}, "mean_difference": -0.0275, "mean_absolute_difference_as_percent_of_the_mean_size": 3.1, "mean_absolute_difference_in_changes_between_members_as_percent_of_their_mean_size": 14.8}, "B2GP-PLYP-D3(BJ) against ωB97M-V": {"on_each_member's_sign": {"agree": 4, "disagree": 0}, "on_each_pair's_order": {"agree": 5, "disagree": 0, "too_close_to_tell": 1}, "mean_difference": -0.065, "mean_absolute_difference_as_percent_of_the_mean_size": 1.1, "mean_absolute_difference_in_changes_between_members_as_percent_of_their_mean_size": 3.3}, "CCSD(T) against ωB97M-V": {"on_each_member's_sign": {"agree": 3, "disagree": 0}, "on_each_pair's_order": {"agree": 2, "disagree": 0, "too_close_to_tell": 1}, "mean_difference": 0.0267, "mean_absolute_difference_as_percent_of_the_mean_size": 0.5, "mean_absolute_difference_in_changes_between_members_as_percent_of_their_mean_size": 2.3}}}, {"quantity": "the peak of the total cross section for ionisation by electrons, in Å²", "methods_and_checks": ["The binary-encounter-Bethe (BEB) model, on PySCF's Hartree–Fock orbitals with its threshold moved to DFT's ionisation energy, or on G₀W₀'s levels from ωB97X-D3(BJ). Both have core potentials beyond Ne. On 13 measured peak cross sections of main-group molecules (etchants, CO2 and halides of Si, Ga, Ge and Sn), BEB on Hartree–Fock's levels is off by a mean of 1.54 Å² (20.6%), and it misses the limits that were set beforehand (20% in values, 50% in their differences, and 85% of those with the right sign). On those 13, BEB on G₀W₀'s levels is off by 22.7%, and misses the limits too. On 7 more (alcohols, oxides of nitrogen and C2H2), which are too few to judge, the two are off by 12.5% and 20.6%, or 16.1% and 19.5% with a rough value for SiMe4."], "members": [{"member": "Ga(NMe3)", "BEB on Hartree–Fock's levels": 14.9, "BEB on G₀W₀'s levels": 16.1}, {"member": "GaMe(NMe3)", "BEB on Hartree–Fock's levels": 17.2, "BEB on G₀W₀'s levels": 19.0}, {"member": "GaMe2(NMe3)", "BEB on Hartree–Fock's levels": 19.9, "BEB on G₀W₀'s levels": 21.8}, {"member": "GaMe3(NMe3)", "BEB on Hartree–Fock's levels": 22.7, "BEB on G₀W₀'s levels": 24.7}], "agreement": {"BEB on G₀W₀'s levels against BEB on Hartree–Fock's levels": {"on_each_member's_sign": {"agree": 4, "disagree": 0}, "on_each_pair's_order": {"agree": 6, "disagree": 0}, "mean_difference": 1.73, "mean_absolute_difference_as_percent_of_the_mean_size": 9.2, "mean_absolute_difference_in_changes_between_members_as_percent_of_their_mean_size": 9.6}}}, {"quantity": "the mean static electronic polarisability, in Å³", "methods_and_checks": ["ωB97M-V without its VV10 term, in PySCF, with all electrons in x2c-TZVPPall and diffuse functions. The polarisability is the electronic part alone, from the dipole in small static fields. The check that follows covers only the members that are marked as within it. On 16 measured polarisabilities (of hydrides, halides, three metallocenes and OsO4), ωB97M-V is off by a mean of 0.31 Å³ (3.6%), which passes the limit of 6% that was set beforehand, as do its trends."], "members": [{"member": "Ga(NMe3)", "ωB97M-V": 17.5}, {"member": "GaMe(NMe3)", "ωB97M-V": 16.0}, {"member": "GaMe2(NMe3)", "ωB97M-V": 17.5}, {"member": "GaMe3(NMe3)", "ωB97M-V": 17.3}]}]}